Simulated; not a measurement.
{"material": "amorphous Si₅₀Al₃₄P₁₆ oxide", "family": "silicate glasses and oxynitrides", "design": {"base": "Si", "second": "Al", "second_percent": 34, "third": "P", "third_percent": 16, "fourth": null, "fourth_percent": 0, "nitrogen": 0}, "nominal_atomic_percent": {"Al": 11.68, "O": 65.64, "P": 5.5, "Si": 17.18}, "method": "One cell of this glass, which learned potentials quenched from the melt and DFT then relaxed. One cell's values scatter about the glass's. Springs kept the hot anions from pairing. So fast a quench leaves more disorder than a real glass has, and the composition may really crystallise or unmix. VASP then calculated the cells in r²SCAN+rVV10 at one k-point, without spin. A cell counts as relaxed if no force is over 0.15 eV/Å. A learned potential proposes how the ions follow a strain or a field, and directions in which it slides are pinned. That can leave one cell's modulus a fifth too high. The moduli are Voigt's averages, an upper bound. Neighbours are counted within 1.32 times the cation's usual distance to its three nearest anions, and their means are over the cations. The mean bond length averages each kind of bond's median. The formation energy is from the elements' crystals and molecules, whose runs had their own cutoff and k-meshes, with no correction. The electrons' responses are plain r²SCAN's. The spectrum is of independent electrons on a finer mesh, with the empty bands raised by HSE06's shift. Tauc's line is fitted where α is 30,000 to 200,000 per cm, and no gap is given where it ends well below the cells' lowest transitions. The index is at 633 nm, from ε∞ in a finite field, with that spectrum's dispersion.", "check_against_measurements": {"summary": "Against measurements on dense films and bulk glasses of oxides and oxynitrides, this method's mean error, and its root-mean-square error in a change, were: density 1% low and 5% (45 cases); Young's modulus 18% low and 21% (29 cases); index 1% high and 3% (34 cases); dielectric constant κ 3% low and 37% (76 cases); Tauc gap 13% low and 23% (31 cases, and 1 with no value). Over amorphous materials of all sorts, they were 1% high and 2% for 50 bond lengths, and 1% high and 13% for 53 coordination numbers. No formation energy or thermal conductivity was compared.", "properties": {"density": {"bar": "met", "least_change_taken_as_resolved": "12%"}, "Young's modulus": {"bar": "missed, with an error in a change of 21% (23% among films), against a bar of 11% and 64% for predicting no change", "least_change_taken_as_resolved": "26%"}, "refractive index": {"bar": "missed, with an error in a change of 4.1% among films, against a bar of 3.5% and 19% for predicting no change", "least_change_taken_as_resolved": "7%"}, "dielectric constant κ": {"bar": "missed, with an error in a change of 37% (45% among films), against a bar of 15% and 90% for predicting no change", "least_change_taken_as_resolved": "57%"}, "Tauc gap": {"bar": "missed, with an error in a change of 23%, against a bar of 9% and 39% for predicting no change", "least_change_taken_as_resolved": "26%"}, "mean bond length": {"bar": "missed, with an error in a change of 2.7% among films, against a bar of 2% and 22% for predicting no change", "least_change_taken_as_resolved": "4%"}, "mean coordination number": {"bar": "missed, with an error in a change of 13% (15% among films), against a bar of 10% and 69% for predicting no change", "least_change_taken_as_resolved": "17%"}}}, "atoms_in_the_cell": {"Al": 11, "O": 63, "P": 5, "Si": 17}, "density_g_per_cm3": 2.405, "youngs_modulus_gpa": 73.92, "mean_coordination": 4.061, "mean_bond_length_angstrom": 1.658, "formation_energy_ev_per_atom": -2.903, "static_dielectric_constant": 4.54, "refractive_index": 1.508, "tauc_gap_ev": 6.367, "bulk_modulus_gpa": 45.527, "shear_modulus_gpa": 30.064, "electronic_dielectric_constant": 2.249, "hse06_gap_between_levels_at_gamma_ev": 5.52, "failures": [], "structure_from_the_learned_potential": {"cubic_cell_side_angstrom": 11.009, "positions_angstrom": {"Al": [[9.929, 9.582, 5.617], [4.709, 7.779, 10.27], [10.031, 5.593, 0.395], [6.265, 7.311, 7.72], [9.841, 2.462, 2.619], [3.587, 2.703, 8.269], [0.81, 9.761, 7.609], [4.196, 6.415, 2.156], [7.134, 4.776, 6.835], [2.209, 10.224, 5.039], [10.33, 3.698, 6.713]], "O": [[10.039, 9.533, 7.626], [6.153, 8.856, 5.304], [7.314, 9.123, 7.604], [7.695, 7.855, 0.924], [10.116, 9.475, 3.817], [4.501, 2.464, 6.594], [1.864, 2.478, 8.144], [2.376, 6.237, 2.009], [10.909, 10.435, 1.665], [6.461, 7.46, 9.571], [2.28, 10.82, 0.908], [10.697, 2.013, 7.079], [0.108, 4.398, 10.836], [5.945, 5.412, 8.056], [4.626, 3.529, 9.403], [5.901, 2.862, 1.385], [4.847, 2.743, 3.907], [9.308, 5.564, 4.633], [4.651, 7.767, 7.317], [2.162, 8.743, 7.834], [9.583, 7.872, 5.737], [3.273, 4.555, 7.746], [8.597, 10.074, 1.941], [10.589, 3.798, 3.607], [6.724, 0.76, 2.485], [3.25, 4.339, 5.246], [7.551, 7.248, 3.949], [0.295, 6.345, 3.322], [8.628, 5.916, 10.46], [8.375, 10.464, 5.671], [3.129, 8.813, 5.367], [8.711, 4.092, 6.962], [8.581, 10.845, 9.377], [0.641, 10.103, 5.886], [8.889, 8.272, 9.564], [6.151, 0.496, 9.228], [6.044, 4.279, 5.613], [3.93, 0.751, 8.182], [6.734, 10.098, 0.208], [4.009, 6.297, 9.621], [1.921, 2.313, 10.865], [8.189, 2.855, 2.276], [4.663, 7.529, 0.935], [10.73, 2.206, 1.204], [9.403, 5.331, 2.061], [2.405, 6.591, 6.405], [4.127, 0.945, 10.68], [4.401, 9.43, 9.678], [9.739, 0.876, 3.36], [0.903, 0.236, 8.519], [10.771, 2.211, 9.512], [5.875, 0.147, 6.421], [4.366, 4.694, 2.164], [7.676, 1.56, 0.229], [3.206, 0.475, 5.67], [0.807, 4.525, 6.462], [0.155, 6.913, 0.86], [1.871, 10.737, 3.451], [6.232, 9.133, 2.728], [3.422, 2.109, 1.922], [7.486, 6.528, 6.502], [4.892, 7.029, 3.66], [1.456, 8.475, 2.275]], "P": [[9.808, 10.487, 2.759], [1.105, 6.998, 2.035], [0.574, 1.693, 8.295], [10.137, 5.251, 3.374], [7.102, 1.933, 1.692]], "Si": [[4.425, 0.79, 6.578], [7.228, 9.298, 1.514], [4.679, 3.553, 5.273], [1.449, 10.126, 2.083], [7.323, 0.285, 10.297], [4.636, 10.982, 9.512], [4.591, 3.155, 2.346], [8.715, 9.471, 8.526], [6.096, 8.023, 3.895], [3.144, 8.004, 6.749], [0.386, 2.835, 10.929], [2.348, 5.017, 6.432], [6.948, 9.974, 6.141], [8.474, 6.912, 5.214], [7.88, 7.324, 10.418], [2.91, 1.297, 0.643], [4.513, 5.037, 8.828]]}}, "structure_relaxed_by_dft": {"cubic_cell_side_angstrom": 11.017, "positions_angstrom": {"Al": [[9.935, 9.594, 5.625], [4.722, 7.778, 10.274], [10.051, 5.598, 0.395], [6.266, 7.308, 7.725], [9.851, 2.46, 2.629], [3.593, 2.701, 8.267], [0.804, 9.767, 7.62], [4.193, 6.419, 2.161], [7.137, 4.778, 6.839], [2.198, 10.233, 5.044], [10.339, 3.701, 6.724]], "O": [[10.046, 9.525, 7.632], [6.172, 8.875, 5.298], [7.322, 9.131, 7.611], [7.695, 7.867, 0.923], [10.114, 9.48, 3.826], [4.498, 2.462, 6.592], [1.875, 2.465, 8.161], [2.38, 6.257, 2.006], [10.911, 10.422, 1.664], [6.468, 7.456, 9.574], [2.291, 10.815, 0.918], [10.713, 2.02, 7.096], [0.138, 4.405, 10.866], [5.95, 5.414, 8.057], [4.628, 3.525, 9.407], [5.91, 2.869, 1.393], [4.853, 2.738, 3.912], [9.31, 5.585, 4.619], [4.663, 7.782, 7.302], [2.17, 8.761, 7.832], [9.571, 7.888, 5.737], [3.279, 4.55, 7.745], [8.599, 10.075, 1.959], [10.588, 3.81, 3.605], [6.731, 0.765, 2.475], [3.246, 4.337, 5.249], [7.541, 7.255, 3.942], [0.3, 6.344, 3.323], [8.64, 5.913, 10.475], [8.387, 10.489, 5.686], [3.122, 8.821, 5.359], [8.718, 4.099, 6.96], [8.598, 10.86, 9.382], [0.637, 10.112, 5.895], [8.886, 8.277, 9.575], [6.163, 0.504, 9.228], [6.037, 4.289, 5.621], [3.944, 0.752, 8.19], [6.751, 10.12, 0.203], [4.011, 6.31, 9.605], [1.929, 2.296, 10.881], [8.197, 2.853, 2.282], [4.678, 7.509, 0.927], [10.738, 2.202, 1.211], [9.417, 5.351, 2.057], [2.411, 6.596, 6.415], [4.143, 0.93, 10.694], [4.429, 9.431, 9.675], [9.752, 0.867, 3.352], [0.882, 0.236, 8.527], [10.793, 2.225, 9.525], [5.875, 0.146, 6.423], [4.369, 4.699, 2.178], [7.678, 1.577, 0.227], [3.191, 0.469, 5.691], [0.805, 4.526, 6.471], [0.162, 6.92, 0.868], [1.843, 10.754, 3.462], [6.215, 9.144, 2.717], [3.438, 2.103, 1.922], [7.479, 6.533, 6.499], [4.875, 7.048, 3.666], [1.445, 8.478, 2.301]], "P": [[9.815, 10.486, 2.762], [1.105, 7.005, 2.044], [0.579, 1.696, 8.311], [10.14, 5.26, 3.371], [7.112, 1.943, 1.69]], "Si": [[4.423, 0.788, 6.58], [7.228, 9.314, 1.513], [4.677, 3.554, 5.275], [1.447, 10.127, 2.091], [7.338, 0.3, 10.299], [4.651, 10.988, 9.517], [4.598, 3.158, 2.352], [8.723, 9.477, 8.536], [6.089, 8.038, 3.891], [3.151, 8.015, 6.746], [0.397, 2.835, 10.949], [2.347, 5.021, 6.435], [6.959, 9.987, 6.151], [8.468, 6.922, 5.209], [7.885, 7.32, 10.431], [2.924, 1.283, 0.649], [4.516, 5.036, 8.829]]}}, "run_times": ["melt and quench on the learned potential PET-MAD-S 1.6 (with VASP's single points, to correct its pressure), 6 runs (96 to 102 atoms): 3,460 to 9,320 s each on 4 vCPUs (AMD EPYC, Intel Xeon).", "r²SCAN+rVV10 relaxation in VASP, 6 runs (96 to 102 atoms): 373 to 1,017 s each on 16 vCPUs (AMD EPYC).", "r²SCAN response to a field in VASP, 4 runs (96 to 102 atoms): 515 to 1,625 s each on 16 vCPUs (AMD EPYC, Intel Xeon).", "r²SCAN+rVV10 force constants in VASP, 4 runs (96 to 102 atoms): 367 to 770 s each on 16 vCPUs (AMD EPYC, Intel Xeon).", "r²SCAN+rVV10 elastic constants in VASP, 6 runs (96 to 102 atoms): 689 to 1,174 s each on 16 vCPUs (AMD EPYC, Intel Xeon).", "HSE06 levels in VASP, 4 runs (96 to 102 atoms): 126 to 177 s each on 16 vCPUs (AMD EPYC, Intel Xeon).", "r²SCAN optical spectrum in VASP, 4 runs (96 to 102 atoms): 908 to 1,026 s each on 16 vCPUs (AMD EPYC).", "r²SCAN response to a field in VASP (again, by damped steps, as the Born charges had missed their sum rule) (96 atoms): 2,091 s on 16 vCPUs (AMD EPYC)."]}